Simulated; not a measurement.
{"formula": "Sr2YTaO6", "space_group": "I4/m", "property": "orbital make-up of the electronic states", "method": {"name": "r²SCAN, with Löwdin's projections of the states", "program": "our DFT code", "known_error": "In our tests on 61 crystals, our DFT code and VASP agreed within 0.05 eV on a centre and 1 point on a share nine times in ten, but another choice of orbitals often changes a share by 10 to 60% of itself, and typically moves a centre by 0.1 eV, or by 0.3 for an early metal's d and 0.7 for a metal's p."}, "notes": ["Our DFT code projects the states on free atoms' orbitals, made orthogonal by Löwdin's method, and our own script averages over energy, so counts and shares are approximate.", "A shell's centre is the mean energy of the middle 80% of its filled states, over all its element's atoms, and its marks are the means around their 10% and 90% points. Its count includes its share of the bonds, so a formally empty shell has one too.", "What a shell has below the lowest energy that is counted, as in the 2s bands of N, O and F, is left out, so its count can be short.", "Energies are from the valence-band top, and states are counted down to −12 eV. A shell may have gaps between its marks, so its centre is a mean and needn't be a level. Weight in a distant band can pull a mark far out, and the centre too.", "The shares of the highest filled and the lowest empty state are means over any states that are degenerate with them. Those within 0.3 eV can differ, since a flatter band nearby can outweigh that state.", "The rest of the states lies in shells that aren't named, such as most elements' outer s, or in no orbital, as between the atoms. Most metals' empty p shells aren't projected on, so their neighbours' counts and shares take in part of that weight.", "The empty d shell of Sr is projected on for the shares, and not for the counts.", "The d shells of Sr and Y are wide enough to take in part of the neighbours' states, so their weight in the filled states can be too high.", "These states are calculated without spin–orbit coupling, which would split Ta 5d.", "The remaining notes are on the crystal's structure and ground state.", "A real form can lie above another if it is made at high pressure or temperature. DFT can also misrank two forms, as r²SCAN puts rutile above anatase, and hcp Co above bcc.", "In a wide-gap oxide of Ti, V, Nb, Ta, Mo or W, the gap in r²SCAN is typically 0 to 15% below the measured edge of absorption, by our tests."], "values": {"filled_shells": {"Y 4d": {"electrons_per_atom": 1.3, "centre_eV": -2.23, "lower_mark_eV": -3.6, "upper_mark_eV": -0.7}, "Ta 5d": {"electrons_per_atom": 2.4, "centre_eV": -3.15, "lower_mark_eV": -3.7, "upper_mark_eV": -2.4}, "O 2p": {"electrons_per_atom": 5.1, "centre_eV": -1.58, "lower_mark_eV": -3.4, "upper_mark_eV": -0.2}}, "shares_within_0.3_eV_of_the_valence_band_top_percent": {"O 2p": 95, "Sr 4d": 2, "Y 4d": 1, "the rest": 2}, "shares_within_0.3_eV_of_the_conduction_band_bottom_percent": {"Ta 5d": 57, "Y 4d": 26, "Sr 4d": 7, "O 2p": 7, "the rest": 2}, "shares_of_the_highest_filled_state_percent": {"O 2p": 95, "Sr 4d": 2, "the rest": 2}, "shares_of_the_lowest_empty_state_percent": {"Ta 5d": 52, "Y 4d": 30, "Sr 4d": 8, "O 2p": 8, "the rest": 1}}, "structure": {"cell": {"a": 5.795, "c": 8.411}, "sites": [["Sr", "4d", 0, 0.5, 0.25], ["Y", "2a", 0, 0, 0], ["Ta", "2b", 0, 0, 0.5], ["O", "4e", 0, 0, 0.2633], ["O", "8h", 0.2029, 0.3278, 0]], "relaxed_in": "r²SCAN", "starting_structure": "a calculated one from the Materials Project"}, "ground_state": {"method": "r²SCAN", "program": "our DFT code", "energy_above_hull_meV_per_atom": 16, "magnetic_order": "none"}, "notes_on_the_results": {"notes": ["The remaining notes are on the crystal's structure and ground state.", "The crystal lies 16 meV per atom above another structure of this formula, a measured one (COD 2100266) in space group P2_1/c."]}, "run_times": {"this_property": ["Our DFT code, r²SCAN single point with density of states, 2 runs (10 atoms, 6×6×6 k-mesh, 13×13×13 k-mesh for the density of states): 12 to 14 s each on 16 vCPUs (AMD EPYC).", "Of these, the runs added for the analysis of the shells (methods run: r²SCAN) used 3.2 vCPU-minutes.", "Of these, the runs added for the analysis of the band edges (methods run: r²SCAN) used 3.7 vCPU-minutes.", "A calculation may also rest on runs that weren't added for it."]}}